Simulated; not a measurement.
{"formula": "LuNi4B", "space_group": "P6/mmm", "property": "dilute substitutional solute", "of": {"solute": "Cr"}, "method": {"name": "r²SCAN supercell, relaxed in a fixed cell and corrected for its strain", "program": "dft", "known_error": "In pure non-magnetic metals, plain r²SCAN missed 22 measured heats of solution by 0.13 eV on average and up to 0.5, 32 changes of volume by 0.6 Å³ and up to 3.8, with transition metals' the worst, and 18 bindings with a vacancy by 0.07 eV and up to 0.2, and all three heats at saturation were 0.3 to 0.7 eV too high; no compound was checked."}, "notes": ["One atom of Cr took the place of one of Ni or Lu or B in a supercell of 96 atoms that repeats every 9.8 Å, and the atoms were relaxed in the fixed cell. Each of five unlike sites was calculated.", "An element's sites are numbered in the order in which the structure lists them."], "structure": {"cell": {"a": 4.883, "c": 6.868}, "sites": [["Lu", "1a", 0, 0, 0], ["Lu", "1b", 0, 0, 0.5], ["Ni", "2c", "1/3", "2/3", 0], ["Ni", "6i", 0.5, 0, 0.2906], ["B", "2d", "1/3", "2/3", 0.5]], "relaxed_in": "r²SCAN", "starting_structure": "a calculated one from the Materials Project"}, "values": {"replaces": "Ni", "site": ["Ni", "2c", "1/3", "2/3", 0], "heat_of_solution_from_its_element_eV": 0.36, "chemical_potential_of_the_replaced_atom_for_that_heat_from_its_element_eV": -0.3, "heat_of_solution_at_saturation_eV": 0.4, "change_of_volume_Å3_per_solute_atom": 4.9, "solute_moment_μB": 3.1}, "ground_state": {"method": "r²SCAN", "program": "dft", "energy_above_hull_meV_per_atom": 0, "magnetic_order": "none"}, "notes_on_the_results": {"notes": ["Its heat of solution on Ni1 is 0.36 eV, counted from antiferromagnetic bcc Cr (space group Im-3m). That is for the growth of the host that favours the solute most, with a chemical potential, counted from the element at 0 K, of −0.30 eV for Ni, in equilibrium with solid LuNi₂B₂ (structure by analogy) and solid Lu₃Ni₇B₂ from the Materials Project. The heat would be 0.70 eV on Lu2, 0.92 eV on Ni2, 1.14 eV on Lu1 and 2.30 eV on B, in the growth that favours each. So those differences needn't be site preferences. The Cr prefers the site of Ni1 to that of Lu2 by 1.22 eV where the host is grown poorest in Ni, the site of Ni1 to that of Lu2 by 0.04 eV where it is poorest in Lu, and the site of Ni1 to that of Lu2 by 0.58 eV where it is poorest in B. At saturation the heat on Ni1 is 0.40 eV, with chemical potentials, counted from the elements at 0 K, of 0.00 eV for Cr and −0.27 eV for Ni, in equilibrium with elemental Cr, solid LuCrB₄ from the Materials Project and solid Lu₃Ni₇B₂ from the Materials Project. The higher the heat at saturation, the less dissolves. r²SCAN puts the magnetic metal Cr too low in energy beside many of its compounds, so a heat that is counted from it may be some tenths of an eV too high, above all where the solute loses its moment.", "With the Cr on Ni1, relaxing moves the nearest atoms: 9 Ni by between 0.06 Å inwards and 0.05 Å outwards; 3 Lu by 0.11 Å outwards. The Cr stays on the site, and as nearest neighbours has 9 Ni at 2.49 to 2.76 Å and 3 Lu at 2.93 Å. By the cell's stress and the host's bulk modulus, each atom of Cr would swell the crystal by 4.9 Å³, or 42% of a mean atom's volume. The Cr has a moment of 3.09 μB. A real solute's may fluctuate or be screened, which this calculation can't show, and its size and heat depend on it. The cell has a net moment of 4.48 μB, along the solute's. The host's largest moments, up to 0.20 μB, are on 3 Ni at 2.8 Å from the solute's site.", "On Lu2 the Cr would change the volume by −4.3 Å³, has a moment of 3.64 μB, and has 12 Ni at 2.80 Å, 6 B at 2.82 Å and 2 Lu at 3.32 Å. On Ni2 it would change the volume by +4.2 Å³, has a moment of 2.34 μB, and has 2 B at 2.17 Å and 6 Ni at 2.39 to 2.45 Å. On Lu1 it would change the volume by −3.7 Å³, has a moment of 3.64 μB, and has 18 Ni at 2.73 to 3.17 Å. On B it would change the volume by +11.2 Å³, has a moment of 2.31 μB, and has 6 Ni at 2.26 Å and 3 B at 2.56 Å.", "No site between the atoms was calculated. Each cell was relaxed again after the Cr had been pushed 0.3 Å off its place, so that no symmetry could hold it. That gained no more than 0.02 eV. A lower form may still have been missed. Zero-point motion and the entropy of vibrations are left out."]}, "run_times": {"this_property": ["Choice of a supercell: 2 s on 16 vCPUs (Intel Xeon).", "r²SCAN single point, 3 runs (12 atoms, 1,440 k-points): 38 to 42 s each on 4 vCPUs (Intel Xeon), summing to 2.0 min.", "r²SCAN single point, 10 runs (96 atoms, spin-polarised): from 87 s (18 k-points) to 24 min (180 k-points) on 16 vCPUs (Intel Xeon), summing to 77 min.", "r²SCAN relaxation in a fixed cell, 20 runs (96 atoms, 18 k-points): from 47 s (4 steps) to 15 min (spin-polarised, 5 steps) on 16 vCPUs, summing to 94 min.", "Together these used 46 vCPU-hours.", "Its runs, timed or not, include those on the perfect crystal, but not any shared ones behind its elements' energies and its competing phases."]}}